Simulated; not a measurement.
{"formula": "CsCdAuS2", "space_group": "Cmme", "property": "relaxed structure and ground state", "method": {"name": "r²SCAN", "program": "dft", "spin_orbit_shift_from": {"band gap": "r²SCAN+SOC", "formation energy": "r²SCAN+SOC"}, "in_general": "The crystal is relaxed with density functional theory in a plane-wave PAW code, using r²SCAN, a meta-GGA functional, with spin. DFT starts from a learned potential's guess (PET-MAD or PET-OMat) where that lies near the starting structure, and from the starting structure too where the guess goes far. A few collinear magnetic orders are tried wherever a moment survives, and the relaxation keeps the starting symmetry unless such an order lowers it. All this is at 0 K, for perfectly ordered crystals, without zero-point energy, spin–orbit coupling, a Hubbard U or long-range dispersion forces."}, "values": {"volume_Å3_per_atom": 28.79, "density_g_per_cm3": 5.84, "formation_energy_eV_per_atom": -0.888, "cohesive_energy_eV_per_atom": 3.1, "band_gap_eV": 2.59, "least_direct_gap_eV": 2.88, "formation_energy_with_spin_orbit_eV_per_atom": -0.881, "band_gap_with_spin_orbit_eV": 2.52, "magnetic_order": "none"}, "structure": {"cell": {"a": 6.669, "b": 14.118, "c": 6.115}, "sites": [["Cs", "4g", 0, 0.25, 0.2702], ["Cd", "4a", 0.25, 0, 0], ["Au", "4d", 0, 0, 0.5], ["S", "8m", 0, 0.107, 0.7884]], "relaxed_in": "r²SCAN", "starting_structure": "a measured one from the Crystallography Open Database", "before_relaxation": {"space_group": "Cmme", "cell": {"a": 6.583, "b": 14.055, "c": 6.037}, "sites": [["Cs", "4g", 0, 0.25, 0.2719], ["Cd", "4a", 0.25, 0, 0], ["Au", "4d", 0, 0, 0.5], ["S", "8m", 0, 0.1087, 0.7881]]}}, "measured": ["Measured at an unlisted temperature: a = 6.583 Å, b = 14.055 Å and c = 6.037 Å (Chemistry - A European Journal, 1998; COD 1510375). The relaxed volume is 3.1% larger. In the measured cell, the relaxed fractional coordinates put every atom within 0.03 Å of its measured place."], "notes_on_the_results": {"notes": ["Relaxed CsCdAuS₂: space group Cmme, 10 atoms in the primitive cell, 28.79 Å³ per atom, 5.84 g/cm³", "Neighbours: Cs has 8 S (2 at 3.57, 2 at 3.76 and 4 at 3.91 Å) and 2 Au at 3.80 Å [CsS₈ cube]. Cd has 4 S at 2.60 Å [CdS₄ tetrahedron, angles 100 to 120°]. Au has 2 S at 2.32 Å (180° apart). S has 1 Au at 2.32 Å, 2 Cd at 2.60 Å and 4 Cs (1 at 3.57, 1 at 3.76 and 2 at 3.91 Å). The shortest Cd–Cd distance is 3.33 Å, Au–Au 3.33 Å and Cd–Au 3.48 Å.", "Formation energy: −0.888 eV per atom, from bcc Cs (space group Im-3m), hcp Cd (space group P6_3/mmc), fcc Au (space group Fm-3m) and orthorhombic S₈ (space group Fddd).", "Magnetism: no moments survive from a start with parallel spins.", "Band gap (r²SCAN): 2.59 eV, indirect, from the zone-boundary point k = (0, 1, 0.5) to a point near k = (0, 0, 0.11). The least direct gap is 2.88 eV, at a point near k = (0, 0, 0.11). Here k is in the reciprocal axes of the conventional cell.", "Band gap in r²SCAN, with spin–orbit coupling: 2.52 eV, against 2.59 eV without it. With it the least direct gap is 2.66 eV.", "In r²SCAN the coupling raises the formation energy by 0.007 eV per atom, to −0.881."]}, "run_times": {"this_calculation": ["r²SCAN single point, 3 runs (10 atoms): from 9 s (24 k-points) to 37 s (36 k-points, spin-polarised) on 4 vCPUs (Intel Xeon), summing to 67 s.", "r²SCAN relaxation (10 atoms, 36 k-points, 5 steps): 17 s on 4 vCPUs (AMD EPYC).", "r²SCAN single point with band energies, 3 runs (10 atoms, 36 k-points): from 8 s (bands at 14 k-points) to 62 s (bands at 63 k-points) on 4 vCPUs, summing to 1.7 min.", "r²SCAN+SOC single point with band energies (10 atoms, 24 k-points, bands at 11 k-points): 6 s on 16 vCPUs (AMD EPYC).", "Together these used 14 vCPU-minutes."]}}